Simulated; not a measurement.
{"formula": "Pb2B5O9I", "space_group": "Pnn2", "property": "refractive index and optical absorption", "method": {"name": "r²SCAN by independent particles, moved to HSE06's gap, without excitons, local fields, phonons or spin–orbit coupling", "program": "dft", "known_error": "In our tests on 54 crystals with direct gaps over 1.2 eV, it missed the refractive index measured below the gap by 3% on average, while Abbe numbers were about a quarter too high, and absorption near the edge was often only half the measured."}, "notes": ["If p, d or f levels of Pb and I form a band edge, spin–orbit coupling mixes them, which can shrink the spread between polarisations.", "The onsets share the error of HSE06's gap. In our tests on ten halides of Tl or Pb, HSE06 without spin–orbit coupling missed the measured gap by 0.3 eV on average, either way.", "In our tests on five halides of Tl or Pb, HSE06's gap with the coupling was 0.4 to 1.0 eV narrower than the measured one.", "The remaining notes are on the crystal's structure and ground state.", "The gap in r²SCAN is typically 20 to 30% too narrow, by our tests.", "With spin–orbit coupling a gap in r²SCAN is usually too narrow, so it needn't be nearer the real one than the gap without."], "caution": "Some of these results are doubtful; see the notes after them.", "values": {"refractive_index_at_long_wavelengths": 2.03, "electronic_permittivity": 4.11, "refractive_index_at_589_nm": 2.1, "refractive_index_at_589_nm_by_polarisation": {"along a": 2.13, "along b": 2.2, "along c": 1.97}, "birefringence_at_long_wavelengths": 0.172, "birefringence_at_589_nm": 0.226, "abbe_number": 18, "onset_of_direct_absorption_at_1_per_μm_eV": 4.15, "onset_above_band_gap_eV": 0.0, "onset_of_direct_absorption_at_10_per_μm_eV": 4.24, "direct_absorption_at_589_nm_per_μm": 0, "efficiency_of_an_ideal_solar_cell_0.5_μm_thick_by_direct_absorption_percent": 0.0}, "structure": {"cell": {"a": 11.602, "b": 11.77, "c": 6.518}, "sites": [["Pb", "4c", 0.0517, 0.238, 0], ["Pb", "4c", 0.2316, 0.4632, 0.3508], ["B", "4c", 0.01, 0.7533, 0.4778], ["B", "4c", 0.1811, 0.7312, 0.703], ["B", "4c", 0.2033, 0.8228, 0.3513], ["B", "4c", 0.2138, 0.2135, 0.536], ["B", "4c", 0.2332, 0.0459, 0.3175], ["O", "4c", 0.0558, 0.7202, 0.6619], ["O", "4c", 0.0795, 0.7944, 0.3252], ["O", "4c", 0.1052, 0.2599, 0.4367], ["O", "4c", 0.1921, 0.7648, 0.9174], ["O", "4c", 0.2143, 0.0873, 0.5102], ["O", "4c", 0.2214, 0.239, 0.7513], ["O", "4c", 0.2249, 0.9352, 0.259], ["O", "4c", 0.2319, 0.8206, 0.5722], ["O", "4c", 0.2387, 0.6213, 0.6618], ["I", "2a", 0, 0, 0.7959], ["I", "2b", 0, 0.5, 0.0599]], "relaxed_in": "r²SCAN", "starting_structure": "a measured one from the Crystallography Open Database"}, "ground_state": {"method": "r²SCAN", "program": "dft", "energy_above_hull_meV_per_atom": 4, "magnetic_order": "none"}, "notes_on_the_results": {"notes": ["Every transition is moved up by 0.51 eV, which makes the least direct gap 4.15 eV, as in HSE06. That is also its band gap.", "The transition across r²SCAN's least direct gap, at Γ, is allowed: its Kane energy 2|p|²/m is 2.04 eV, as a mean over polarisations (0.00 along a, 6.1 along b and 0.00 along c). Another strong transition lies only 0.10 eV higher, and isn't counted.", "Some polarisation reaches 1 per μm at 4.15 eV, and at 4.52 eV all of them do, a spread of 0.37 eV. By axis, it is first reached at 4.18 eV along a, 4.15 eV along b and 4.52 eV along c.", "Up to 11 eV, the mean ε₂, smoothed by 0.1 eV, has peaks of 7.9 at 4.7 eV and 5.0 at 7.0 eV.", "Spin–orbit coupling, which is left out, narrows the least direct gap by 0.70 eV, and may move the onsets by as much.", "The remaining notes are on the crystal's structure and ground state.", "The ground state's band edges weren't searched for again with spin–orbit coupling, so its gap with that may be too wide."]}, "run_times": {"this_property": ["HSE06 single point with band energies (68 atoms, 12 k-points, bands at 6 k-points): 2.5 min on 32 vCPUs (Intel Xeon).", "r²SCAN single point with independent-particle optics (68 atoms, 24 k-points, 12-point k-mesh for the optics, 422 bands, k·p interpolation between the k-points): 2.5 min on 16 vCPUs (Intel Xeon).", "r²SCAN single point with independent-particle optics (68 atoms, 24 k-points, 1 k-point for the optics, 113 empty bands): 62 s on 16 vCPUs (Intel Xeon).", "Together these used 2.3 vCPU-hours."]}}